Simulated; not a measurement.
{"formula": "KLi2Br3", "space_group": "Immm", "property": "relaxed structure and formation energy", "method": {"name": "r²SCAN+rVV10", "program": "dft"}, "notes": ["A learned potential took the relaxation's first steps, and DFT finished it. No distortion of lower symmetry was looked for, except any that an order of spins or orbitals brings, so the crystal may be unstable against one.", "The hull is built from a list of measured and predicted phases of these elements, in the same method. Most of those were relaxed by a learned potential and then loosely by DFT, which in a few left the potential's cell as it was.", "A label such as Br1 counts that element's sites, in the structure's order.", "The formation energy is relative to bcc K, bcc Li and solid Br₂.", "Our list of phases has no other structure of this formula, so none was compared.", "The gap of a halide in r²SCAN+rVV10 is typically 25 to 35% too narrow, by our tests."], "structure": {"cell": {"a": 4.178, "b": 5.517, "c": 13.382}, "sites": [["K", "2a", 0, 0, 0], ["Li", "4i", 0, 0, 0.3097], ["Br", "2c", 0.5, 0.5, 0], ["Br", "4j", 0.5, 0, 0.1978]], "relaxed_in": "r²SCAN+rVV10", "before_relaxation": {"source": "a calculated one from the Alexandria database", "space_group": "Immm", "cell": {"a": 4.308, "b": 5.597, "c": 13.534}, "sites": [["K", "2a", 0, 0, 0], ["Li", "4i", 0, 0, 0.3096], ["Br", "2c", 0.5, 0.5, 0], ["Br", "4j", 0.5, 0, 0.2009]]}}, "values": {"formation_energy_eV_per_atom": -1.8, "energy_above_hull_meV_per_atom": 17, "cohesive_energy_eV_per_atom": 3.24, "band_gap_eV": 4.98, "gap_is_direct": true, "least_direct_gap_eV": 4.98, "density_g_per_cm3": 3.15, "volume_Å3_per_atom": 25.71, "magnetic_order": "none", "dimensions_of_bonding": 3, "is_polar": false, "nearest_neighbours_Å": {"Li–Br": 2.55, "K–Br": 3.37}, "neighbours": {"K": "8 Br (4 at 3.37 and 4 at 3.46 Å) [KBr₈ cube]", "Li": "5 Br (1 at 2.55, 2 at 2.57 and 2 at 2.76 Å) [LiBr₅ trigonal bipyramid]", "Br1": "2 Li at 2.55 Å (180° apart) and 4 K at 3.46 Å", "Br2": "4 Li (2 at 2.57 and 2 at 2.76 Å) and 2 K at 3.37 Å"}, "shortest_distances_of_other_pairs_Å": {"Li–Li": 3.81}, "lowest_mixture_of_other_formulas": [{"formula": "LiBr", "space_group": "Fm-3m", "share_of_atoms": 0.667, "formation_energy_eV_per_atom": -1.736, "structure_is_from": "the Materials Project"}, {"formula": "KBr", "space_group": "Fm-3m", "share_of_atoms": 0.333, "formation_energy_eV_per_atom": -1.979, "structure_is_from": "the Materials Project"}], "energy_above_that_mixture_meV_per_atom": 17}, "notes_on_the_results": {"notes": ["Through its 5 Br, Li shares edges with 4 Li, and corners with 5 Li (Li–Br–Li 109 to 180°). That count leaves out K.", "The relaxed crystal is itself among the listed phases, one built by analogy.", "No moments survive from a start with parallel spins.", "The band gap is direct, at Γ."], "on_the_method": {"known_error": "On compounds with a large volume per atom in our tests, it missed measured formation enthalpies by 0.06 eV per atom and volumes by 1.7% on average. Its competing phases and elements may have used any of our builds. Put on one zero, their energies agreed within 0.13 meV per atom in nine of ten, but about one magnetic run in fifty ended in another state."}}, "run_times": {"relaxation_and_ground_state": ["The learned potential PET-MAD, first guess at the structure, which DFT may not use (6 atoms): 8 s on 4 vCPUs (AMD EPYC).", "r²SCAN+rVV10 single point, 2 runs (6 atoms): 8 s (240 k-points) and 10 s (64 k-points, spin-polarised) on 4 vCPUs (Intel Xeon).", "r²SCAN+rVV10 relaxation (6 atoms, 64 k-points, 5 steps): 13 s on 4 vCPUs (AMD EPYC).", "r²SCAN+rVV10 single point with band energies, 2 runs (6 atoms, 64 k-points): 8 s (bands at 4 k-points) and 10 s (bands at 78 k-points) on 4 vCPUs.", "Together these used 3.8 vCPU-minutes."]}}